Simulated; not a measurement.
{"formula": "UOF4", "space_group": "R3m", "property": "surface energy and band edges", "of": {"face": "(1 0 -1 0)", "terminations": ["O, with half a plane of F at 0.14 Å and U at 1.34 Å beneath it as cut", "half a plane of F, with 2 O at 1.07 Å beneath it as cut"]}, "method": {"name": "r²SCAN on a slab, with HSE06 for the band edges that are marked so", "program": "dft", "known_error": "In our tests on ten faces, ionisation energies were on average 0.4 eV off in HSE06 and 0.8 in r²SCAN, and up to 1.1 and 1.7 too low (MgO), and seven faces' affinities 0.3 and 0.4 eV off on average, and up to 0.9 and 1.2; the surface energy is untested."}, "notes": ["The band edges are the crystal's own, and leave out the face's states in the gap, which either side may hold.", "The cut isn't flat, but goes round some atoms.", "The cut breaks 5.3 U–F (2.29 Å) bonds per nm², for the two new faces together.", "The slab's two sides differ, so its energy and stress are their means, and any pair of numbers is in the order of the terminations.", "The slab is bare and stoichiometric. A learned potential (PET-OMat) chose its cut and starting positions, from which r²SCAN relaxed it, with its middle held. A reconstruction may have been missed.", "The remaining notes are on the crystal's structure and ground state.", "Where empty 5f levels set the gap, that in r²SCAN can be far narrower than a hybrid functional's, and we haven't tested it against measurement.", "With spin–orbit coupling a gap in r²SCAN is usually too narrow, so it needn't be nearer the real one than the gap without."], "caution": "Some of these results are doubtful; see the notes after them.", "values": {"mean_surface_energy_J_per_m2": 0.22, "ionisation_energy_eV": [9.41, 10.35], "electron_affinity_eV": [6.55, 7.48], "ionisation_energy_hse06_eV": [10.55, 11.56], "electron_affinity_hse06_eV": [5.77, 6.78], "filled_surface_states_above_valence_top_eV": 0.74, "empty_surface_states_below_conduction_bottom_eV": 0.13, "mean_tensile_surface_stress_averaged_over_directions_N_per_m": 0.5, "outer_atoms_move_out_from_slab_middle_A": [{"O": -0.06}, {"F": 0.1}]}, "structure": {"cell": {"a": 13.348, "c": 5.68}, "sites": [["U", "9b", 0.1379, 0.8621, 0], ["O", "9b", 0.196, 0.804, 0.2012], ["F", "9b", 0.0748, 0.9252, 0.7718], ["F", "9b", 0.0774, 0.9226, 0.261], ["F", "18c", 0.0912, 0.3801, 0.7485]], "relaxed_in": "r²SCAN", "starting_structure": "a measured one from the Crystallography Open Database", "slab": {"atoms": 90, "thickness_A": 19.3, "surface_cell": {"a": 5.68, "b": 13.35, "gamma": 90.0}}}, "ground_state": {"method": "r²SCAN", "program": "dft", "energy_above_hull_meV_per_atom": 27, "magnetic_order": "none"}, "notes_on_the_results": {"notes": ["Relaxing moves F atoms by up to 1.7 Å, so the values are of a face that has rearranged, and may no longer end as it was cut.", "The band edges in HSE06 rest on its gap for the crystal, of 4.78 eV. Spin–orbit coupling, which is left out, may narrow this gap, as it does those of UO₃'s forms by 0.4 to 1.0 eV (Wei et al., 2025). Without it, HSE06's gaps for four of those are 0.3 to 1.3 eV wider than the measured ones.", "The surface stress isn't converged with thickness: a thinner slab gives 0.2 N/m.", "The values leave out spin–orbit coupling, which takes the crystal's gap from 2.87 to 2.42 eV, and can move both band edges."]}, "run_times": {"this_property": ["The learned potential PET-OMat, first guess at the structure, which DFT may not use (18 atoms): 13 s on 4 vCPUs (AMD EPYC).", "The learned potential PET-OMat, screening and relaxations of candidate slabs, 4 runs (at most 128 atoms): from 3.8 min (1 face) to 10 min (12 faces) on 16 vCPUs (AMD EPYC), summing to 24 min.", "r²SCAN single point, 13 runs: from 16 s (36 atoms, 6 k-points, cell with vacuum) to 4.3 min (90 atoms, 49 k-points, cell with vacuum) on 16 vCPUs, summing to 14 min.", "r²SCAN single point, 5 runs: from 15 s (18 atoms, 54 k-points) to 44 s (54 atoms, 3 k-points, cell with vacuum) on 4 vCPUs (AMD EPYC), summing to 2.3 min.", "r²SCAN relaxation in a fixed cell, 6 runs (cell with vacuum): from 40 s (36 atoms, 9 k-points, 7 steps) to 3.5 min (126 atoms, 3 k-points, 10 steps) on 16 vCPUs (AMD EPYC), summing to 12 min.", "r²SCAN single point with band energies, 3 runs (cell with vacuum): from 71 s (54 atoms, 12 k-points, bands at 29 k-points) to 3.4 min (126 atoms, 4 k-points, bands at 14 k-points) on 16 vCPUs (AMD EPYC), summing to 6.5 min.", "r²SCAN single point with band energies, 2 runs (18 atoms, bands at 1 k-point): 12 s (28 k-points) and 15 s (36 k-points) on 4 vCPUs (AMD EPYC).", "HSE06 single point with band energies (18 atoms, 36 k-points, bands at 2 k-points): 85 s on 16 vCPUs (AMD EPYC).", "HSE06 single point, 2 runs (cell with vacuum): 11 min (36 atoms, 6 k-points) and 19 min (54 atoms, 3 k-points) on 16 vCPUs (AMD EPYC).", "Together these used 23 vCPU-hours.", "These runs were for 4 cuts of its faces together."]}}